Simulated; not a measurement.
{"formula": "KHIF", "space_group": "Cm", "property": "Bader charges", "method": {"name": "r²SCAN+rVV10, with Bader's analysis of the density", "program": "our DFT code", "known_error": "In our tests on over 100 crystals, our DFT code's and VASP's mean charges of an element differed by 0.01 e in the median, and by about 0.3 e at most, in perchlorates, where our DFT code's match a calculation with all the electrons."}, "notes": ["A Bader charge is not an oxidation state: in a salt it's usually smaller, and in an alloy it also counts how the atoms share the space.", "Our own script averages the atoms' charges, and gives any maximum of the density on a bond between two like atoms of a non-metal or metalloid to those atoms.", "The values leave out spin–orbit coupling.", "The remaining notes are on the crystal's structure and ground state.", "The gap of a halide in r²SCAN+rVV10 is typically 25 to 35% too narrow, by our tests.", "With spin–orbit coupling a gap in r²SCAN+rVV10 is usually too narrow, so it needn't be nearer the real one than the gap without."], "structure": {"cell": {"a": 7.877, "b": 4.978, "c": 4.859, "beta": 92.13}, "sites": [["K", "2a", 0, 0, 0], ["H", "2a", 0.4068, 0, 0.2579], ["I", "2a", 0.6487, 0, 0.5306], ["F", "2a", 0.3381, 0, 0.0885]], "relaxed_in": "r²SCAN+rVV10", "starting_structure": "a calculated one from the Alexandria database"}, "values": {"mean_charges_e": {"K": 0.86, "H": 0.67, "I": -0.74, "F": -0.79}, "mean_basin_volumes_Å3": {"K": 21.2, "H": 1.8, "I": 54.8, "F": 17.4}}, "ground_state": {"method": "r²SCAN+rVV10", "program": "our DFT code", "energy_above_hull_meV_per_atom": 11, "magnetic_order": "none"}, "run_times": {"this_property": ["Our DFT code, r²SCAN+rVV10 single point with Bader charges (4 atoms, 384 k-points): 26 s on 4 vCPUs (Intel Xeon)."]}}